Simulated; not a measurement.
{"formula": "Hg2GeO4", "space_group": "Fddd", "property": "spin–orbit splittings at the band edges", "method": {"name": "r²SCAN with spin–orbit coupling", "program": "dft", "known_error": "In our tests on 11 semiconductors with no atom heavier than tellurium, r²SCAN's split-off energies were typically 5% under the measured ones (in Carrier and Wei, arXiv:cond-mat/0403409), while its gaps are usually too narrow, and its spin splittings have had only one test against measurement (Sakano et al., arXiv:1205.3005)."}, "notes": ["The bands, and so the gap, were made self-consistent with spin–orbit coupling, with no atom moved.", "The crystal has an inversion, which with time reversal keeps every level twofold, so no band's spins are split.", "Coordinates of k are in the reciprocal axes of the conventional cell.", "The remaining notes are on the crystal's structure and ground state.", "The gap in r²SCAN is typically 20 to 30% too narrow, by our tests."], "values": {"r²SCAN_gap_without_the_coupling_eV": 1.58, "r²SCAN_gap_with_the_coupling_eV": 1.57, "valence_top_at": "near k = (0.77, 0.02, 0.02)", "conduction_bottom_at": "Γ", "valence_spin_splitting_meV": 0, "valence_spin_splitting_coefficient_α_eV_Å": 0, "conduction_spin_splitting_meV": 0, "conduction_spin_splitting_coefficient_α_eV_Å": 0}, "structure": {"origin_choice": 2, "cell": {"a": 6.686, "b": 10.81, "c": 11.49}, "sites": [["Hg", "16f", 0.125, 0.4481, 0.125], ["Ge", "8a", 0.125, 0.125, 0.125], ["O", "32h", 0.0191, 0.272, 0.4589]], "relaxed_in": "r²SCAN", "starting_structure": "a measured one from the Crystallography Open Database"}, "ground_state": {"method": "r²SCAN", "program": "dft", "energy_above_hull_meV_per_atom": 2, "magnetic_order": "none"}, "notes_on_the_results": {"notes": ["Without the coupling, neither edge is a threefold level that lies clear of the other bands, so no split-off energy is given."]}, "run_times": {"this_property": ["r²SCAN+SOC single point with band energies (14 atoms, 45 k-points, with a search for the band edges over many further k-points): 16 s on 16 vCPUs (AMD EPYC)."]}}